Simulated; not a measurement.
{"formula": "Bi2NbO5F", "space_group": "Pca2_1", "property": "piezoelectric response", "method": {"name": "r²SCAN, from the Berry phases and stresses of strained cells, the Born charges and the vibrations at Γ, at 0 K", "program": "dft", "known_error": "In our tests of r²SCAN on three crystals like wurtzite, d₃₃ was 2 to 20% from the measured one, and a soft crystal's coefficients, or those whose electrons' and atoms' parts largely cancel, can be much further off."}, "notes": ["The coefficients are the independent ones of one domain, in Voigt's notation, with x along a and y in the plane of a and b. e is for a held strain, and d for a free crystal. Both change sign in the inverted crystal.", "The values leave out spin–orbit coupling.", "The remaining notes are on the crystal's structure and ground state.", "With spin–orbit coupling a gap in r²SCAN is usually too narrow, so it needn't be nearer the real one than the gap without."], "caution": "Some of these results are doubtful; see the notes after them.", "structure": {"cell": {"a": 5.422, "b": 16.678, "c": 5.421}, "sites": [["Bi", "4a", 0.0035, 0.0757, 0], ["Bi", "4a", 0.0241, 0.5769, 0.463], ["Nb", "4a", 0.0099, 0.7495, 0.0049], ["O", "4a", 0.0726, 0.6399, 0.0295], ["O", "4a", 0.2129, 0.7818, 0.3066], ["O", "4a", 0.219, 0.2495, 0.2388], ["O", "4a", 0.2397, 0.5005, 0.733], ["O", "4a", 0.2486, 0.9963, 0.7582], ["F", "4a", 0.0476, 0.1205, 0.5166]], "relaxed_in": "r²SCAN", "starting_structure": "a calculated one from the Alexandria database"}, "values": {"largest_longitudinal_e_C_per_m2": 8.48, "largest_longitudinal_d_pC_per_N": 75.3, "largest_shear_d_pC_per_N": 147, "size_of_hydrostatic_d_pC_per_N": 65.8, "largest_longitudinal_g_mV_m_per_N": 43.9, "largest_thickness_coupling_k2_percent": 34.7, "largest_shear_thickness_coupling_k2_percent": 47.7, "largest_clamped_film_e31f_C_per_m2": 4.79, "largest_harvesting_figure_GPa": 18.4, "e_C_per_m2": {"e15": -6.48, "e24": 0.49, "e31": -5.21, "e32": -2.6, "e33": -5.79}, "d_pC_per_N": {"d15": -147, "d24": 12.2, "d31": -27.1, "d32": -2.8, "d33": -35.9}, "elastic_constants_GPa": {"C11": 173, "C12": 46.8, "C13": 11.0, "C22": 104, "C23": 29.0, "C33": 151, "C44": 40.0, "C55": 44.1, "C66": 53.8}}, "ground_state": {"method": "r²SCAN", "program": "dft", "energy_above_hull_meV_per_atom": 0, "magnetic_order": "none"}, "notes_on_the_results": {"notes": ["The longitudinal e is largest in size along (x, y, z) = (0.71, 0.00, 0.70), at −8.48 C/m². Of that, +0.06 comes from the electrons with the atoms held, and −8.54 from the atoms' shifts.", "A plate's most nearly longitudinal thickness vibration has a coupling k² of up to 34.7%, with the plate's normal along (x, y, z) = (0.69, 0.00, 0.73). Along it, the static permittivity with the cell held is 117, and the stiffness against stretching is 130 GPa. A shear thickness vibration's k² is up to 47.7%, with the normal along a. Its motion is along (x, y, z) = (0.00, 0.00, 1.00), with an e of 6.48 C/m² in size and a stiffness at zero field of 44.1 GPa. The static permittivity along that normal is 118.", "In a film that its substrate holds in the plane, the transverse coefficient e₃₁,f, which is the charge on its faces for a stretch in the plane, is up to 4.79 C/m² in size, with the film's normal along c. With that normal, e₃₁,f is −4.79 C/m² for a stretch along (x, y, z) = (1.00, 0.00, 0.00), against −1.49 for one across that. Of the −4.79, −0.04 comes from the electrons with the atoms held, and −4.75 from the atoms' shifts, to which the vibration at 48 cm⁻¹ (37% Nb, 29% Bi and 24% O, by kinetic energy) gives −2.46. The harvesting figure e₃₁,f²/ε is up to 18.4 GPa, with the normal along c, where the film's relative permittivity is 141.", "In size, the largest longitudinal d is 75.3 pC/N, along (x, y, z) = (0.76, 0.00, 0.65). The largest voltage coefficient g of a plate with electrodes on its faces, which is d over the free crystal's permittivity, both along its normal, is 43.9 mV m/N, along (x, y, z) = (0.70, 0.00, 0.72). The largest shear coefficient of any cut is 147 pC/N in size, with the field along a, and the shear in a plane that contains the field. The hydrostatic coefficient, which is the polarisation that an equal pressure on all sides gives, is 65.8 pC/N in size. The least principal strain coefficient for a field along the polar axis is too unsure to count as a result, since a small error in the forces would change it by more than a quarter. The smaller entries of d are as uncertain, though the largest is firm.", "Those oversensitive figures came out as follows: the least principal strain coefficient 2.8 pC/N.", "The lowest vibration at Γ, at 19 cm⁻¹, is too near zero to tell whether the crystal would distort.", "The remaining notes are on the crystal's structure and ground state.", "The ground state's band edges weren't searched for again with spin–orbit coupling, so its gap with that may be too wide.", "Without spin–orbit coupling, a wide gap in r²SCAN of an oxide of Bi is typically within about 10% of the measured edge of absorption."]}, "run_times": {"this_property": ["r²SCAN DFPT Γ-point phonons, permittivity and Born charges with their ground state (36 atoms, 32 k-points, further k-points of its own for the field's response): 10 min on 16 vCPUs (Intel Xeon).", "r²SCAN DFPT Γ-point phonons with their ground state (36 atoms, 120 k-points): 8.3 min on 16 vCPUs (AMD EPYC).", "r²SCAN single point with Berry-phase polarisation, 7 runs (36 atoms, 50 k-points): 13 to 45 s each on 16 vCPUs, summing to 3.8 min.", "Together these used 6.0 vCPU-hours."]}}